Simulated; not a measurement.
{"formula": "Sc3Pd2Cu", "space_group": "P-3m1", "property": "electric field gradients and quadrupole couplings", "method": {"name": "r²SCAN", "program": "our DFT code", "known_error": "In our tests on 74 crystals, 83 quadrupole couplings of various elements lay typically 10% from the measured ones, and within 25% four times in five, though small ones can be far off."}, "notes": ["The gradients are for atoms at rest. Vzz is the tensor's principal value of largest size. A coupling is the size of eQVzz/h, for the isotope's tabulated quadrupole moment Q (Stone, IAEA, INDC(NDS)-0833, 2021). A site's number counts its element's sites in the structure's order."], "caution": "Some of these results are doubtful; see the notes after them.", "values": {"sites": {"Sc1": {"Vzz_1e21_V_per_m2": -0.58, "asymmetry": 0.0, "isotope": "45Sc", "quadrupole_coupling_size_MHz": 3.11, "highest_NQR_line_MHz": 0.666}, "Sc2": {"Vzz_1e21_V_per_m2": -0.03}, "Sc3": {"Vzz_1e21_V_per_m2": 0.52, "asymmetry": 0.0, "isotope": "45Sc", "quadrupole_coupling_size_MHz": 2.75, "highest_NQR_line_MHz": 0.588}, "Pd1": {"Vzz_1e21_V_per_m2": null}, "Pd2": {"Vzz_1e21_V_per_m2": -0.85, "asymmetry": 0.0, "isotope": "105Pd", "quadrupole_coupling_size_MHz": 13.6, "highest_NQR_line_MHz": 4.09}, "Pd3": {"Vzz_1e21_V_per_m2": -0.41, "asymmetry": 0.0, "isotope": "105Pd", "quadrupole_coupling_size_MHz": 6.47, "highest_NQR_line_MHz": 1.94}, "Cu": {"Vzz_1e21_V_per_m2": 0.14, "asymmetry": 0.0, "Vzz_axis": "along c (towards a neighbouring Sc)", "isotope": "63Cu", "quadrupole_coupling_size_MHz": 0.737, "highest_NQR_line_MHz": 0.368}}}, "structure": {"cell": {"a": 4.633, "c": 11.362}, "sites": [["Sc", "2c", 0, 0, 0.2481], ["Sc", "2d", "1/3", "2/3", 0.0832], ["Sc", "2d", "1/3", "2/3", 0.5854], ["Pd", "1a", 0, 0, 0], ["Pd", "1b", 0, 0, 0.5], ["Pd", "2d", "1/3", "2/3", 0.3332], ["Cu", "2d", "1/3", "2/3", 0.8356]], "relaxed_in": "r²SCAN", "starting_structure": "a calculated one from the Alexandria database"}, "ground_state": {"method": "r²SCAN", "program": "our DFT code", "energy_above_hull_meV_per_atom": 2, "magnetic_order": "none"}, "notes_on_the_results": {"notes": ["In 10²¹ V/m², Vzz comes out as −0.02 (asymmetry 0.00) at Pd1. That isn't given as a value, since it changes much with the k-points.", "At Cu, a coarser mesh of k-points changes the gradient by 23%.", "By Löwdin's projections, Cu's d orbitals hold 9.70 electrons, and dxy + dx²−y² − (dxz + dyz)/2 − dz² is 0.00, with z along the axis of Vzz. These counts move charge from anions to cations, so they compare only between sites with like neighbours, and to about 0.03 electron. A positive imbalance makes Vzz more positive, but uneven p orbitals, which aren't counted, often outweigh it.", "The gradient at Pd2 and Pd3 is what is left of large parts that cancel. In our repeats of gradients over 0.3 × 10²¹ V/m² that passed our other checks, our DFT code's and VASP's sizes differed by over a quarter at 3 of 36 sites of Pd and 12 of 55 of Pt.", "At Sc1, Sc2, Sc3, Pd2 and Pd3, a coarser mesh of k-points may change the gradient by up to a quarter, or by 0.04 × 10²¹ V/m² where it is small.", "At Sc2 the asymmetry comes out as 0.00, and 45Sc's coupling and highest NQR line as 0.152 and 0.033 MHz. Only Vzz is given as a value, and it shows only that the gradient is near zero, since in a metal so small a one may be mostly the k-mesh's noise."]}, "run_times": {"this_property": ["Our DFT code, r²SCAN single point with electric field gradients (12 atoms, 1,125 k-points): 17 s on 16 vCPUs (Intel Xeon).", "Our DFT code, r²SCAN single point with electric field gradients (12 atoms, 540 k-points): 37 s on 4 vCPUs (Intel Xeon).", "Our DFT code, r²SCAN single point (12 atoms, 540 k-points): 73 s on 4 vCPUs (Intel Xeon).", "Together these used 12 vCPU-minutes."]}}